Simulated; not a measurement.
{"formula": "MgGa2", "space_group": "P6_3/mmc", "property": "electric field gradients and quadrupole couplings", "method": {"name": "r²SCAN", "program": "dft", "known_error": "In our tests on 74 crystals, 83 quadrupole couplings of various elements lay typically 10% from the measured ones, and within 25% four times in five, though small ones can be far off."}, "notes": ["The gradients are for atoms at rest. Vzz is the tensor's principal value of largest size. A coupling is the size of eQVzz/h, for the isotope's tabulated quadrupole moment Q (Stone, IAEA, INDC(NDS)-0833, 2021)."], "caution": "Some of these results are doubtful; see the notes after them.", "values": {"sites": {"Mg": {"Vzz_1e21_V_per_m2": 0.3, "asymmetry": 0.0, "isotope": "25Mg", "quadrupole_coupling_size_MHz": 1.45, "highest_NQR_line_MHz": 0.435}, "Ga": {"Vzz_1e21_V_per_m2": 2.76, "asymmetry": 0.0, "Vzz_axis": "along c (towards a neighbouring Ga)", "isotope": "69Ga", "quadrupole_coupling_size_MHz": 11.4, "highest_NQR_line_MHz": 5.7}}}, "structure": {"cell": {"a": 4.282, "c": 6.938}, "sites": [["Mg", "2b", 0, 0, 0.25], ["Ga", "4f", "1/3", "2/3", 0.0533]], "relaxed_in": "r²SCAN", "starting_structure": "a measured one from the Crystallography Open Database"}, "ground_state": {"method": "r²SCAN", "program": "dft", "energy_above_hull_meV_per_atom": 0, "magnetic_order": "none"}, "notes_on_the_results": {"notes": ["By Löwdin's projections, Ga's p orbital along the axis of Vzz holds 0.82 electrons, and the two across it 0.90 each on average. These counts move charge from anions to cations, so they compare only between sites with like neighbours, and to about 0.03 electron. So small an imbalance says little about the gradient.", "At Mg, a coarser mesh of k-points may change the gradient by up to a quarter, or by 0.04 × 10²¹ V/m² where it is small."]}, "run_times": {"this_property": ["r²SCAN single point with electric field gradients, 2 runs (6 atoms): 10 s (2,025 k-points) and 17 s (4,332 k-points) on 4 vCPUs (AMD EPYC).", "r²SCAN single point (6 atoms, 1,008 k-points): 8 s on 4 vCPUs (AMD EPYC).", "Together these used 2.3 vCPU-minutes."]}}